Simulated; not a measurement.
{"formula": "K3Pr2TbSe6", "space_group": "C2/m", "property": "effective masses", "method": {"name": "r²SCAN+rVV10 without spin–orbit coupling or phonons, as the bare bands' conductivity masses, averaged over each edge's carriers at 300 K", "program": "Our DFT code and BoltzTraP2 26.3.1", "known_error": "We have no test with 4f electrons in the core, and in our tests against HSE06 with spin–orbit coupling, r²SCAN's mean masses were 8% off for the electrons of 12 semiconductors and 13% off for the holes of nine, which were mostly too light."}, "notes": ["A carrier's mass is the harmonic mean over directions.", "The distance to the next band is the least at one k-point, among the states within 0.1 eV of the edge.", "Real 4f levels, which are left out, can lie within the gap, and then take the place of a band edge.", "Coordinates of k are in the reciprocal axes of the conventional cell.", "The remaining notes are on the crystal's structure and ground state.", "Pr and Tb are calculated as trivalent, with their 4f electrons held in the core, so those moments and levels are left out. Their PAW files are pslibrary's, regenerated with an added f projector that was set by agreement with VASP.", "The gap in r²SCAN+rVV10 is usually too narrow, but the 4f levels that are left out, above all Pr's and Tb's, can really lie inside a wide gap, and make the real one narrower still."], "values": {"electron_mass_mₑ": 0.53, "electron_masses_by_direction_mₑ": {"along b": 0.47, "along a": 0.47, "normal to the ab plane": 0.72}, "electron_density_of_states_mass_mₑ": 1.3, "effective_density_of_conduction_states_at_300_K_per_cm3": 3.9e+19, "conduction_bottom_at": "zone-boundary point k = (0, 1, 0)", "distance_to_the_next_conduction_band_eV": 0.35, "hole_mass_mₑ": 0.74, "hole_masses_by_direction_mₑ": {"along b": 0.54, "along a": 0.55, "normal to the ab plane": 2.7}, "hole_density_of_states_mass_mₑ": 1.4, "effective_density_of_valence_states_at_300_K_per_cm3": 4e+19, "valence_top_at": "Γ", "distance_to_the_next_valence_band_eV": 0.0}, "structure": {"cell": {"a": 7.437, "b": 12.883, "c": 7.964, "beta": 108.15}, "sites": [["K", "2a", 0, 0, 0], ["K", "4g", 0, 0.3317, 0], ["Pr", "4h", 0, 0.1664, 0.5], ["Tb", "2d", 0, 0.5, 0.5], ["Se", "4i", 0.247, 0, 0.7137], ["Se", "8j", 0.2332, 0.3378, 0.7132]], "relaxed_in": "r²SCAN+rVV10", "starting_structure": "a calculated one from the Alexandria database"}, "ground_state": {"method": "r²SCAN+rVV10", "program": "our DFT code", "energy_above_hull_meV_per_atom": 3, "magnetic_order_without_4f_moments": "none"}, "notes_on_the_results": {"notes": ["Two bands meet at the valence top, to within 5 meV."]}, "run_times": {"this_property": ["Our DFT code, r²SCAN+rVV10 single point with band energies, 6 runs (12 atoms, 3×3×3 k-mesh): from 11 s (bands at 53 k-points) to 35 s (bands at 320 k-points) on 16 vCPUs (Intel Xeon), summing to 2.4 min.", "BoltzTraP2, band interpolation and Boltzmann transport (12 atoms, 6 bands, 765 irreducible k-points): 27 s on 4 vCPUs (Intel Xeon).", "Together these used 39 vCPU-minutes."]}}